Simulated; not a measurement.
{"formula": "Sr3LaMnCrO8", "space_group": "Amm2", "property": "Bader charges", "method": {"name": "r²SCAN+U (U = 1.7 eV on Mn and 1 eV on Cr), with Bader's analysis of the density", "program": "our DFT code", "known_error": "In our tests on over 100 crystals, our DFT code's and VASP's mean charges of an element differed by 0.01 e in the median, and by about 0.3 e at most, in perchlorates, where our DFT code's match a calculation with all the electrons."}, "notes": ["Sites are numbered by element in the order of the structure's list, and are given only where an element's atoms differ by 0.05 e or more.", "A Bader charge is not an oxidation state: in a salt it's usually smaller, and in an alloy it also counts how the atoms share the space.", "Our own script averages the atoms' charges, and gives any maximum of the density on a bond between two like atoms of a non-metal or metalloid to those atoms.", "The remaining notes are on the crystal's structure and ground state.", "In our tests on oxides, the gap in r²SCAN with a U missed measured ones by 0.5 eV on average, and was about as often too wide as too narrow.", "r²SCAN+U can choose the wrong magnetic order, or give one to a crystal that really has none."], "values": {"mean_charges_e": {"Sr": 1.59, "La": 2.1, "Mn": 1.99, "Cr": 1.85, "O": -1.34}, "charges_of_unlike_sites_e": {"O1": -1.34, "O2": -1.36, "O3": -1.41, "O4": -1.42, "O5": -1.29}, "mean_basin_volumes_Å3": {"Sr": 15.8, "La": 18.1, "Mn": 6.5, "Cr": 7.4, "O": 12.9}}, "structure": {"cell": {"a": 5.405, "b": 5.415, "c": 12.484}, "sites": [["Sr", "2a", 0, 0, 0], ["Sr", "2a", 0, 0, 0.2856], ["Sr", "2b", 0.5, 0, 0.4975], ["La", "2b", 0.5, 0, 0.7831], ["Mn", "2a", 0, 0, 0.6396], ["Cr", "2b", 0.5, 0, 0.1398], ["O", "2a", 0, 0, 0.4859], ["O", "2a", 0, 0, 0.8005], ["O", "2b", 0.5, 0, 0.3014], ["O", "2b", 0.5, 0, 0.9735], ["O", "8f", 0.2476, 0.2423, 0.6437]], "relaxed_in": "r²SCAN+U (U = 1.7 eV on Mn and 1 eV on Cr)", "starting_structure": "a calculated one from the Materials Project"}, "ground_state": {"method": "r²SCAN+U", "program": "our DFT code", "energy_above_hull_meV_per_atom": 0, "magnetic_order": "ferrimagnetic"}, "run_times": {"this_property": ["Our DFT code, r²SCAN+U single point with Bader charges (14 atoms, 200 k-points, spin-polarised): 25 s on 16 vCPUs (AMD EPYC)."]}}